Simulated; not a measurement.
{"formula": "NiRh2Zn4", "space_group": "I4/mmm", "property": "orbital make-up of the electronic states", "method": {"name": "r²SCAN, with Löwdin's projections of the states", "program": "our DFT code", "known_error": "In our tests on 61 crystals, our DFT code and VASP agreed within 0.05 eV on a centre and 1 point on a share nine times in ten, but another choice of orbitals often changes a share by 10 to 60% of itself, and typically moves a centre by 0.1 eV, or by 0.3 for an early metal's d and 0.7 for a metal's p."}, "notes": ["Our DFT code projects the states on free atoms' orbitals, made orthogonal by Löwdin's method, and our own script averages over energy, so counts and shares are approximate.", "A shell's centre is the mean energy of the middle 80% of its filled states, over all its element's atoms, and its marks are the means around their 10% and 90% points. Its count includes its share of the bonds, so a formally empty shell has one too.", "In our tests against measurement (in arXiv:1505.05245 and arXiv:2007.11150), r²SCAN put the d states of Zn and Cd 1.6 to 3.2 eV too high.", "Energies are from the Fermi level, and states are counted down to −12 eV, or −17 for Zn 3d. A shell may have gaps between its marks, so its centre is a mean and needn't be a level. Weight in a distant band can pull a mark far out, and the centre too.", "Densities of states are of both spins, and are converged to about 5%, except beside narrow peaks and in dips. Those at the Fermi level are averaged over about 0.1 eV, so beside a steep edge they take in its tail."], "caution": "Some of these results are doubtful; see the notes after them.", "structure": {"cell": {"a": 5.739, "c": 6.009}, "sites": [["Ni", "2a", 0, 0, 0], ["Rh", "4c", 0, 0.5, 0], ["Zn", "8f", 0.25, 0.25, 0.25]], "relaxed_in": "r²SCAN", "starting_structure": "a calculated one from the Alexandria database"}, "values": {"filled_shells": {"Ni 3d": {"electrons_per_atom": 9.1, "centre_eV": -1.42, "lower_mark_eV": -3.0, "upper_mark_eV": -0.8}, "Rh 4d": {"electrons_per_atom": 8.8, "centre_eV": -2.33, "lower_mark_eV": -5.0, "upper_mark_eV": -0.9}, "Zn 3d": {"electrons_per_atom": 10.0, "centre_eV": -7.06, "lower_mark_eV": -7.5, "upper_mark_eV": -6.4}}, "states_at_the_fermi_level_per_eV_per_atom": 0.17, "mean_states_per_eV_per_atom_in_ranges_from_the_fermi_level": {"−1.5 to 0 eV": 1.15, "−0.3 to 0 eV": 0.22, "0 to 0.3 eV": 0.17, "0 to 1.5 eV": 0.3}, "shares_at_the_fermi_level_percent": {"Rh 4d": 38, "Ni 3d": 14, "Zn 3d": 3, "the rest": 45}, "states_at_the_fermi_level_per_eV_per_atom_of_its_element": {"Ni 3d": 0.17, "Rh 4d": 0.22, "Zn 3d": 0.008}}, "ground_state": {"method": "r²SCAN", "program": "our DFT code", "energy_above_hull_meV_per_atom": 30, "magnetic_order": "none"}, "notes_on_the_results": {"notes": ["Within 1.5 eV of the Fermi level the density of states, per eV and atom and averaged over about 0.1 eV, is highest (2.24) at −0.90 eV. It stays above half of that from −1.73 to −0.73 eV, which reaches beyond those 1.5 eV. Within 1.5 eV of the Fermi level it is lowest (0.17) at +0.05 eV.", "The rest of the states lies in shells that aren't named, such as most elements' outer s, or in no orbital, as between the atoms. At the Fermi level it is so large that the named shells are a poor description. Most metals' empty p shells aren't projected on, so their neighbours' counts and shares take in part of that weight."]}, "run_times": {"this_property": ["Our DFT code, r²SCAN single point with density of states (7 atoms, 9×9×9 k-mesh, 16×16×16 k-mesh for the density of states): 14 s on 16 vCPUs (AMD EPYC)."]}}